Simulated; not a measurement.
{"formula": "Sc4NiRh2Pd", "space_group": "R-3m", "property": "optical response and colour of a metal", "method": {"name": "r²SCAN", "program": "dft", "known_error": "In our tests on 21 metals, its reflectance near 633 nm missed the measured one by 4 percentage points in the median, but by 19 to 28 in copper, TiN and AuAl₂, and in an earlier test by 38 in VN."}, "notes": ["The spectrum is that of independent particles, without local fields or spin–orbit coupling. The free electrons' damping isn't calculated, but taken as 0.1 eV. The transitions between bands are smeared by 0.1 eV, and their lifetimes, which would smooth peaks and dips, are left out.", "A reflectance is a flat surface's at normal incidence, and the colour is that of its mirror reflection in daylight. They and ε are means over polarisations. The film is free-standing and has that mean ε, and the sunlight is AM1.5G. The sphere is far smaller than the wavelength, and a value for a range is a mean over photon energy. The dip is the lowest clear local minimum from 390 to 750 nm, and its place is only rough.", "The lowest plasmon is taken as the first energy at which ε₁ rises through zero with an ε₂ under 2, or under 5 if that zero is sharp. The strongest peak of energy loss can lie far higher. Over 8 eV ε₁ often grazes zero, so the plasmon can be many eV wide, and another zero could have counted. Its energy hasn't been tested against measurement."], "structure": {"cell": {"a": 4.552, "c": 22.314}, "sites": [["Sc", "6c", 0, 0, 0.1226], ["Sc", "6c", 0, 0, 0.3729], ["Ni", "3a", 0, 0, 0], ["Rh", "6c", 0, 0, 0.2503], ["Pd", "3b", 0, 0, 0.5]], "relaxed_in": "r²SCAN", "starting_structure": "a calculated one from the Alexandria database"}, "values": {"unscreened_plasma_energy_of_free_electrons_eV": 5.67, "polarisation_of_plasmon_and_onset": "none, as they are those of the mean ε", "lowest_plasmon_eV": 11.1, "interband_onset_eV": null, "reflectance_percent": {"450 nm": 30, "550 nm": 37, "633 nm": 54, "650 nm": 55}, "permittivity_at_633_nm": {"ε1": -4.5, "ε2": 8.7}, "dip_in_reflectance": {"wavelength_nm": 460, "reflectance_percent": 30}, "interband_ε2": {"0.5 eV": 81, "0.75 eV": 28, "1 eV": 12, "1.25 eV": 9.0, "1.5 eV": 9.5, "2 eV": 7.7, "3 eV": 7.6, "5 eV": 13}, "plasmonic_quality_−ε1/ε2_at_633_nm": 0.52, "colour_CIELAB": {"L*": 69, "a*": 11, "b*": 12, "C*": 17}, "sunlight_absorbed_by_an_opaque_piece_percent": 40, "daylight_through_a_10_nm_film_percent": 50, "width_of_hyperbolic_range_eV": 0.0, "absorption_of_a_small_sphere_in_water_um2_per_um3": {"400 to 700 nm": 23, "700 to 1350 nm": 7.9}, "mean_interband_ε2_from_800_to_2500_nm": 22}, "ground_state": {"method": "r²SCAN", "program": "dft", "energy_above_hull_meV_per_atom": 19, "magnetic_order": "none"}, "notes_on_the_results": {"notes": ["The mean ε₁ first rises through zero at 2.28 eV, but with an ε₂ of 6.6 that is too damped to count as a plasmon. The lowest zero that is sharp, or has little loss, is the plasmon at 11.10 eV.", "Up to 8 eV, the mean ε₂ of the transitions between bands has a local peak of 15 at 3.9 eV. It is already over 1 at 0.3 eV, the lowest energy that is looked at, so no onset is given. A clear window, in which it stays under 1 just above the plasmon, is looked for only where the plasmon lies under 5 eV.", "Between 0.5 and 5 eV, a small sphere of it in water absorbs with its most prominent peak at 2.16 eV, where its cross-section for each volume is 30 μm² per μm³ and ε is −1.6 + 7.1i. By 5 eV that cross-section has risen further, to 40. The sphere's plasmon needs ε₁ near −3.5 and a small ε₂.", "From 4.49 eV to 4.66 eV, ε₁ is negative for one polarisation and positive for another. But to count as hyperbolic it has to be larger in size than ε₂ in both, and no such range is 0.05 eV wide. Within that stretch it comes nearest at 4.58 eV, where ε is −0.96 + 14i across c and 0.87 + 14i along c."]}, "run_times": {"this_property": ["r²SCAN single point with independent-particle optics (8 atoms, 500 k-points, 140 bands, k·p interpolation between the k-points): 2.0 min on 4 vCPUs (AMD EPYC)."]}}